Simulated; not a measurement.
{"formula": "BaAu6Sn4", "space_group": "P-6", "property": "electric field gradients and quadrupole couplings", "method": {"name": "r²SCAN", "program": "dft", "known_error": "These runs use's own PAW data, which differ from the ground state's."}, "notes": ["The gradients are for atoms at rest. Vzz is the tensor's principal value of largest size. A coupling is the size of eQVzz/h, for the isotope's tabulated quadrupole moment Q (Stone, IAEA, INDC(NDS)-0833, 2021). A site's number counts its element's sites in the structure's order.", "Spin–orbit coupling is left out, which can move the gradients at and beside Au and Sn. In our tests it moved some heavy elements' by next to nothing, and Bi's in Bi₂Se₃ by over half."], "caution": "Some of these results are doubtful; see the notes after them.", "values": {"sites": {"Ba": {"Vzz_1e21_V_per_m2": -4.28, "asymmetry": 0.0, "isotope": "137Ba", "quadrupole_coupling_size_MHz": 24.4, "highest_NQR_line_MHz": 12.2}, "Au1": {"Vzz_1e21_V_per_m2": 8.6, "asymmetry": 0.81, "Vzz_axis": "at right angles to c", "isotope": "197Au", "quadrupole_coupling_size_MHz": 114, "highest_NQR_line_MHz": 62.8}, "Au2": {"Vzz_1e21_V_per_m2": -16.8, "asymmetry": 0.39, "Vzz_axis": "at right angles to c (towards a neighbouring Sn)", "isotope": "197Au", "quadrupole_coupling_size_MHz": 222, "highest_NQR_line_MHz": 114}, "Sn1": {"Vzz_1e21_V_per_m2": 8.56, "asymmetry": 0.0}, "Sn2": {"Vzz_1e21_V_per_m2": -6.8, "asymmetry": 0.47}}}, "structure": {"cell": {"a": 8.052, "c": 4.711}, "sites": [["Ba", "1a", 0, 0, 0], ["Au", "3j", 0.5316, 0.0898, 0], ["Au", "3k", 0.0671, 0.3552, 0.5], ["Sn", "1c", "1/3", "2/3", 0], ["Sn", "3k", 0.3753, 0.3113, 0.5]], "relaxed_in": "r²SCAN", "starting_structure": "a calculated one from the Alexandria database"}, "ground_state": {"method": "r²SCAN", "program": "dft", "energy_above_hull_meV_per_atom": 41, "magnetic_order": "none"}, "notes_on_the_results": {"notes": ["At Au1, a coarser mesh of k-points changes the gradient by 15%.", "By Löwdin's projections in the DFT code, Au1's d orbitals hold 9.68 electrons, and dxy + dx²−y² − (dxz + dyz)/2 − dz² is −0.03, with z along the axis of Vzz; Au2's d orbitals hold 9.66 electrons, and dxy + dx²−y² − (dxz + dyz)/2 − dz² is +0.07, with z along the axis of Vzz. These counts move charge from anions to cations, so they compare only between sites with like neighbours, and to about 0.03 electron. A positive imbalance makes Vzz more positive, but uneven p orbitals, which aren't counted, often outweigh it.", "The gradient at Au1 and Au2 is less sure than the known error says. Those of linear gold(I) were 11 to 38% too small, and those of square-planar gold(III) up to 1.9 mm/s off, most of all where the measured one is near zero.", "At Ba, Sn1 and Sn2, a coarser mesh of k-points may change the gradient by up to a quarter, or by 0.04 × 10²¹ V/m² where it is small.", "Where the asymmetry is near 1, Vzz's sign and axis say little."]}, "run_times": {"this_property": ["r²SCAN single point with electric field gradients (11 atoms, 896 k-points): 2.5 min on 4 vCPUs (Intel Xeon).", "r²SCAN single point with electric field gradients on a coarser k-mesh as a check (11 atoms, 396 k-points): 68 s on 4 vCPUs (Intel Xeon).", "r²SCAN single point (11 atoms, 490 k-points): 68 s on 4 vCPUs (AMD EPYC).", "Together these used 19 vCPU-minutes."]}}